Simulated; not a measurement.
{"formula": "SrTeO3·H2O", "space_group": "P2_1/c", "property": "one free layer's structure and bands, and the energy to peel it off the crystal", "method": {"name": "r²SCAN+rVV10, with HSE06 for the gap that is marked so", "program": "dft", "known_error": "In our tests its exfoliation energies lay within the wide scatter of measurements for three crystals and 35% under the one measurement for a fourth, the gaps of 11 monolayers were on average a fifth narrower than tunnelling spectra give on a substrate (which itself narrows them), and the ionisation energies of three dichalcogenides were within 0.15 eV of the usual values on a substrate, so that with the narrow gaps their affinities came out 0.4 to 0.6 eV too large, while wide-gap BN's ionisation energy was 1.5 eV too small. Those tests were all without HSE06."}, "notes": ["The layers touch through hydrogen atoms and may be held by hydrogen bonds, which hold none of the crystals in our tests.", "The layer's other figures leave out spin–orbit coupling.", "The shortest contact between the crystal's layers is H–O.", "The layer was relaxed with about 14 Å of vacuum between its images, keeping its symmetry, and wasn't tested for distortions or unstable vibrations. Its cell is converged to about 0.3% by its stress, with any steps made between relaxations in fixed cells.", "The space group and the ground state are the bulk crystal's, as are the sizes of the errors in the later notes, though their warnings about the method hold for the layer too.", "The remaining notes are on the crystal's structure and ground state.", "The gap in r²SCAN+rVV10 is typically 20 to 30% too narrow, by our tests."], "caution": "Some of these results are doubtful; see the notes after them.", "values": {"exfoliation_energy_meV_per_Å2": 26.3, "exfoliation_energy_meV_per_atom": 49, "exfoliation_energy_without_relaxing_the_layer_meV_per_Å2": 40.9, "layer_band_gap_eV": 4.63, "layer_gap_is_direct": true, "layer_valence_top_at": "Γ", "layer_conduction_bottom_at": "Γ", "layer_band_gap_hse06_eV": 5.55, "layer_band_gap_with_spin_orbit_eV": 4.61, "layer_ionisation_energy_eV": 6.48, "layer_electron_affinity_eV": 1.85, "layer_magnetic_order": "none", "layer_thickness_between_outermost_nuclei_Å": 5.31, "layer_strain_when_freed_percent": {"least": -2.0, "greatest": 0.5}, "layer_spacing_in_the_crystal_Å": 7.3, "shortest_contact_between_layers_Å": 1.73}, "structure": {"free_layer": {"layer_group_in_its_standard_setting": "p2_1/b11", "cell": {"a": 6.991, "b": 8.326, "gamma": 90.0}, "columns": ["element", "x", "y", "height_Å"], "atoms": [["Sr", 0.1558, 0.3121, -0.664], ["Sr", 0.3442, 0.8121, -0.664], ["Sr", 0.6558, 0.1879, 0.664], ["Sr", 0.8442, 0.6879, 0.664], ["H", 0.2028, 0.054, -2.656], ["H", 0.2972, 0.554, -2.656], ["H", 0.0921, 0.6164, -2.36], ["H", 0.4079, 0.1164, -2.36], ["H", 0.5921, 0.8836, 2.36], ["H", 0.9079, 0.3836, 2.36], ["H", 0.7028, 0.446, 2.656], ["H", 0.7972, 0.946, 2.656], ["Te", 0.6773, 0.428, -2.217], ["Te", 0.8227, 0.928, -2.217], ["Te", 0.1773, 0.072, 2.217], ["Te", 0.3227, 0.572, 2.217], ["O", 0.1645, 0.5183, -2.592], ["O", 0.3355, 0.0183, -2.592], ["O", 0.5441, 0.6187, -1.971], ["O", 0.9559, 0.1187, -1.971], ["O", 0.005, 0.7822, -1.578], ["O", 0.495, 0.2822, -1.578], ["O", 0.6814, 0.9291, -0.628], ["O", 0.8186, 0.4291, -0.628], ["O", 0.1814, 0.5709, 0.628], ["O", 0.3186, 0.0709, 0.628], ["O", 0.505, 0.7178, 1.578], ["O", 0.995, 0.2178, 1.578], ["O", 0.0441, 0.8813, 1.971], ["O", 0.4559, 0.3813, 1.971], ["O", 0.6645, 0.9817, 2.592], ["O", 0.8355, 0.4817, 2.592]], "relaxed_in": "r²SCAN+rVV10"}, "bulk_crystal": {"cell": {"a": 7.647, "b": 7.13, "c": 8.286, "beta": 107.27}, "sites": [["Sr", "4e", 0.1028, 0.143, 0.3361], ["H", "4e", 0.3039, 0.053, 0.709], ["H", "4e", 0.4913, 0.0817, 0.6688], ["Te", "4e", 0.2909, 0.6801, 0.5076], ["O", "4e", 0.0669, 0.6924, 0.9493], ["O", "4e", 0.2002, 0.0187, 0.8571], ["O", "4e", 0.2801, 0.5806, 0.7135], ["O", "4e", 0.357, 0.0832, 0.616]], "relaxed_in": "r²SCAN+rVV10", "starting_structure": "a calculated one from the Materials Project"}}, "ground_state": {"method": "r²SCAN+rVV10", "program": "dft", "energy_above_hull_meV_per_atom": 0, "magnetic_order": "none"}, "notes_on_the_results": {"notes": ["The layer changes its shape when it's freed, with atoms moving by up to 1.8 Å.", "Where the edges lie is less sure than the gap, since other valleys may come close.", "In HSE06, by the DFT code, at the same positions and without spin–orbit coupling, the layer's gap is 5.55 eV, direct or nearly so. The crystal's gap in HSE06 is 5.21 eV.", "In the DFT code's r²SCAN+rVV10, the layer's gap is 4.61 eV with spin–orbit coupling and 4.63 eV without."]}, "run_times": {"this_property": ["r²SCAN+rVV10 single point, 21 runs (32 atoms): from 7 s to 16 s (both of those: 48 k-points) on 16 vCPUs, summing to 3.9 min.", "r²SCAN+rVV10 relaxation in a fixed cell, 9 runs (32 atoms): from 14 s (48 k-points, 7 steps) to 48 s (12 k-points, cell with vacuum, 14 steps) on 16 vCPUs (AMD EPYC), summing to 3.6 min.", "r²SCAN+rVV10 single point with band energies, 4 runs (32 atoms, 12 k-points, cell with vacuum): from 18 s (bands at 14 k-points) to 44 s (bands at 54 k-points) on 16 vCPUs (AMD EPYC), summing to 2.1 min.", "HSE06 single point with band energies (32 atoms, 4 k-points, bands at 1 k-point, cell with vacuum): 34 s on 32 vCPUs (AMD EPYC).", "HSE06 single point (32 atoms, 18 k-points): 19 s on 16 vCPUs (AMD EPYC).", "r²SCAN+rVV10 single point (32 atoms, 9 k-points, cell with vacuum): 12 s on 16 vCPUs (AMD EPYC).", "r²SCAN+rVV10+SOC single point with band energies (32 atoms, 9 k-points, bands at 12 k-points, cell with vacuum): 29 s on 16 vCPUs (AMD EPYC).", "Together these used 3.1 vCPU-hours."]}}